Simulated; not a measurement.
{"series": "S in place of As at the dislocations of BAs", "what_changes": "the dislocation", "about": "These values are gathered from the members' own records, and the series may have further members that aren't given here. A pair of members is compared in the methods that have both. The methods disagree on it if two put it in opposite orders, each by more than any stated margin, and it's otherwise too close to tell if one is within that margin. Signs are counted likewise. A percentage is null where the mean size is within the margin. Agreement between methods doesn't show that they're right.", "quantities": [{"quantity": "the binding energy at the best place found, with the Fermi level at mid-gap unless a note says otherwise, in eV (positive for attraction)", "methods_and_checks": ["Plane-wave PAW DFT, on periodic arrays of dislocations 1 to 4 nm apart. r²SCAN relaxed the structures, and the other methods are single points. This kind of calculation missed its small check against measurements. In Si, r²SCAN binds neutral O 44% and neutral B 90% more strongly than measured, and neutral Au 53% more weakly, though measurements average over sites. A weaker check of sites, mostly against images of nitride alloys, passed with 9 of 10: in eight cases in GaN, AlN and diamond (four from one experiment) r²SCAN puts the solute on the observed side of the core, as its size alone would, and in GaN it picks the dislocation that gathers more Al, but not the one that gathers more Mg. Binding energies in other hosts, and the charge levels, are unchecked."], "members": [{"member": "90° Shockley partial (As core; double period)", "note": "Its charge is −1 at the core and +1 in the perfect crystal. Its Fermi level is 15% of the way up the gap. Its record lists doubts."}, {"member": "90° Shockley partial (B core; double period)", "note": "Its charge is +1 at the core and +1 in the perfect crystal. In r²SCAN the clean cell would itself take up charge at that Fermi level, so the neutral line isn't the true reference there. Its record lists other doubts.", "dielectric-dependent r²SCAN hybrid": 1.0}, {"member": "30° Shockley partial (As core)", "note": "Its charge is −1 at the core and +1 in the perfect crystal. In r²SCAN the clean cell would itself take up charge at that Fermi level, so the neutral line isn't the true reference there. Its record lists other doubts.", "r²SCAN": 1.89, "HSE06": 1.71, "dielectric-dependent r²SCAN hybrid": 1.88}, {"member": "30° Shockley partial (B core)", "note": "Its charge is +1 at the core and +1 in the perfect crystal. In r²SCAN the clean cell would itself take up charge at that Fermi level, so the neutral line isn't the true reference there. Its record lists other doubts.", "r²SCAN": 0.63, "HSE06": 0.65, "dielectric-dependent r²SCAN hybrid": 0.65}]}]}